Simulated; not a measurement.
{"formula": "C14H12N4O5", "space_group": "P-1", "property": "band gap", "method": {"name": "HSE06, without phonons or spin–orbit coupling, but for the values that name the coupling", "program": "dft", "known_error": ""}, "notes": ["Coordinates of k are in the reciprocal axes of the conventional cell."], "values": {"band_gap_eV": 2.31, "gap_type": "indirect, but nearly direct", "valence_top_at": "zone-boundary point k = (−0.5, 0.5, 0.5)", "conduction_bottom_at": "zone-boundary point k = (0.5, 0, −0.5)", "least_direct_gap_eV": 2.34, "least_direct_gap_at": "zone-boundary point k = (0.5, 0, −0.5)", "band_gap_with_spin_orbit_eV": 2.31}, "structure": {"cell": {"a": 6.848, "b": 7.488, "c": 14.153, "alpha": 97.89, "beta": 97.43, "gamma": 108.68}, "sites": [["C", "2i", 0.0023, 0.1792, 0.2621], ["C", "2i", 0.0264, 0.0464, 0.3194], ["C", "2i", 0.0529, 0.1477, 0.7173], ["C", "2i", 0.0941, 0.8842, 0.833], ["C", "2i", 0.1553, 0.2131, 0.8132], ["C", "2i", 0.175, 0.0824, 0.8753], ["C", "2i", 0.3001, 0.7317, 0.1391], ["C", "2i", 0.317, 0.603, 0.1983], ["C", "2i", 0.3578, 0.733, 0.5968], ["C", "2i", 0.3621, 0.0654, 0.1134], ["C", "2i", 0.372, 0.9297, 0.1759], ["C", "2i", 0.4084, 0.6708, 0.2962], ["C", "2i", 0.4606, -0.0039, 0.2755], ["C", "2i", 0.4807, 0.866, 0.3347], ["H", "2i", 0.0359, 0.2494, 0.6725], ["H", "2i", 0.0597, 0.3307, 0.2934], ["H", "2i", 0.1154, 0.7839, 0.8778], ["H", "2i", 0.2169, 0.7719, 0.5887], ["H", "2i", 0.2348, 0.6821, 0.0624], ["H", "2i", 0.2618, 0.4506, 0.1684], ["H", "2i", 0.315, 0.5784, 0.5899], ["H", "2i", 0.3388, 0.2811, 0.9971], ["H", "2i", 0.439, 0.2182, 0.1436], ["H", "2i", 0.4252, 0.5713, 0.3431], ["H", "2i", 0.4469, 0.7809, 0.5407], ["H", "2i", 0.4456, 0.0832, 0.5898], ["O", "2i", 0.1833, -0.0054, 0.4611], ["O", "2i", 0.1931, 0.2847, 0.4529], ["O", "2i", 0.2194, 0.5211, 0.7877], ["O", "2i", 0.3206, 0.4822, 0.9324], ["O", "2i", 0.4822, 0.8132, 0.6917], ["N", "2i", 0.1404, 0.1127, 0.4175], ["N", "2i", 0.2354, 0.4165, 0.8456], ["N", "2i", 0.267, 0.1378, 0.9697], ["N", "2i", 0.2686, 0.0031, 0.0241]], "relaxed_in": "r²SCAN+rVV10", "starting_structure": "a measured one from the Crystallography Open Database"}, "ground_state": {"method": "r²SCAN+rVV10", "program": "dft", "energy_above_hull_meV_per_atom": 441, "band_gap_eV": 1.62, "magnetic_order": "none"}, "notes_on_the_results": {"notes": ["Spin–orbit coupling doesn't change the gap in r²SCAN on this structure, and so is taken not to change HSE06's."]}, "run_times": {"this_property": ["HSE06 single point with band energies (70 atoms, 18 k-points, bands at 7 k-points): 68 s on 32 vCPUs (Intel Xeon).", "r²SCAN single point, 2 runs (70 atoms): 11 s (18 k-points) and 41 s (72 k-points) on 16 vCPUs (Intel Xeon).", "r²SCAN single point with band energies, 2 runs (70 atoms, 18 k-points): 61 s (bands at 95 k-points) and 73 s (bands at 59 k-points) on 16 vCPUs (Intel Xeon).", "r²SCAN+SOC single point with band energies (70 atoms, 18 k-points, with a search for the band edges over many further k-points): 71 s on 16 vCPUs (Intel Xeon).", "Together these used 1.7 vCPU-hours.", "Of these, the runs added for a study of the band edges with spin–orbit coupling (methods run: r²SCAN, r²SCAN+SOC) used 69 vCPU-minutes.", "A calculation may also rest on runs that weren't added for it."]}}